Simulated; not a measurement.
{"formula": "LiSrPuCl6", "space_group": "P-31c", "property": "magnetic ordering temperature, exchange couplings and magnons", "method": {"name": "r²SCAN+U (U = 1 eV on Pu) fit to collinear orders' energies, with a classical Monte Carlo", "program": "The DFT code and UppASD 6.0.2", "known_error": "Our tests had too few crystals with such spins to give its error."}, "notes": ["These values belong to the calculated collinear order, which may well not be the real one, and another order would have others.", "The couplings are from the energies of collinear orders, with the relaxed crystal held. 9 runs were made, in cells of up to 36 atoms. The k-meshes have 12 to 32 points. The order's distortion, which is averaged out of the structure, is left out of these runs too. It lowers the calculated order, so the model can understate that order's stability and its ordering temperature.", "The remaining notes are on the crystal's structure and ground state.", "With spin–orbit coupling a gap in r²SCAN+U is usually too narrow, so it needn't be nearer the real one than the gap without.", "r²SCAN+U can choose the wrong magnetic order, or give one to a crystal that really has none."], "caution": "Some of these results are doubtful; see the notes after them.", "structure": {"cell": {"a": 6.805, "c": 12.642}, "sites": [["Li", "2c", "1/3", "2/3", 0.25], ["Sr", "2b", 0, 0, 0], ["Pu", "2d", "2/3", "1/3", 0.25], ["Cl", "12i", 0.0156, 0.3586, 0.1323]], "relaxed_in": "r²SCAN+U (U = 1 eV on Pu)", "starting_structure": "a calculated one from the Alexandria database"}, "values": {"curie_temperature_K": null}, "ground_state": {"method": "r²SCAN+U", "program": "dft", "energy_above_hull_meV_per_atom": 36, "magnetic_order": "ferromagnetic", "kind_of_order_is_decided_in_this_method": false}, "notes_on_the_results": {"notes": ["The fit is too poor for any of the figures below to be given as a value. Such a misfit comes from couplings of more than two spins, from orbitals that are filled differently in different orders, or from longer couplings than could be fitted.", "They are fitted to E = −Σ J e·e over pairs of unit vectors, so a positive J favours parallel spins. There are 2 couplings, out to 7.4 Å, which take in those of longer bonds. The fit misses the energies by 0.00 meV per spin, where those energies span 0.02 meV per spin. The spins are Pu 5.0 μB, by the orders' net moments. Spin–orbit coupling is left out, and the functional describes the f moments of Pu badly, so what follows may be far from the truth.", "No coupling reaches 0.01 meV, so its spins are as good as free, and there are no values.", "The remaining notes are on the crystal's structure and ground state.", "The ground state's moments on plutonium are the spins alone, without the orbital moments that spin–orbit coupling brings. The real moments on plutonium, and their order, may be quite different, or they may vanish.", "The magnetic order is undecided, since the lowest states are too close to rank with confidence.", "An order of the f orbitals strains the crystal by up to 0.5% and shifts atoms by up to 0.01 Å, which is averaged out in the structure that is given."]}, "run_times": {"this_property": ["r²SCAN+U single point, 2 runs (18 atoms, 32 k-points, spin-polarised): 3.7 to 5.0 min each on 4 vCPUs (Intel Xeon).", "r²SCAN+U single point, 7 runs (36 atoms, spin-polarised): from 64 s to 2.5 min (both of those: 12 k-points) on 16 vCPUs (Intel Xeon), summing to 13 min.", "Together these used 4.0 vCPU-hours."]}}